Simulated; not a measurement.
{"formula": "KBrF6", "space_group": "R-3m", "property": "Seebeck coefficient against doping and temperature", "of": {"carriers": "electrons"}, "method": {"name": "Boltzmann equation at a constant relaxation time, on HSE06's bands with spin–orbit coupling, as our own script fitted them to its levels and r²SCAN's", "program": "The DFT code and BoltzTraP2 26.3.1", "known_error": "In our only tests with gaps over 1 eV in r²SCAN, on three oxides and TiCoSb, whose gaps reach 2.2 eV, it fell short of all 14 measured coefficients, typically by a third."}, "notes": ["BoltzTraP2 interpolated the bands from 112 k-points that symmetry leaves distinct, and misses further points near the edges by about 1 meV.", "Each mass is that of one parabolic band with as many electrons and the same conductivity or Seebeck coefficient.", "The values without an axis are for grains of all orientations side by side.", "While one sign of carrier conducts, the coefficient depends on how the relaxation time changes with energy, and not on its length. The second set of values has scattering in proportion to the density of states, which in doped crystals missed measurements by more, nearly always falling short, and sometimes had the wrong sign.", "Doping only moves the Fermi level in the static crystal's bands, which is crude at 10²¹ per cm³. Phonon drag and polarons are left out, and whether the crystal can be so doped or so heated isn't calculated.", "The remaining notes are on the crystal's structure and ground state.", "The gap of a halide in r²SCAN is typically 25 to 35% too narrow, by our tests."], "caution": "Some of these results are doubtful; see the notes after them.", "values": {"net_doping_per_cm3": [1e+18, 1e+19, 1e+20, 1e+21], "seebeck_coefficient_microvolt_per_K": {"300 K": [-752, -553, -357, -172], "600 K": [-816, -618, -419, -221], "900 K": [-836, -638, -439, -239]}, "seebeck_coefficient_with_scattering_by_density_of_states_microvolt_per_K": {"300 K": [-675, -477, -283, -114], "600 K": [-782, -584, -386, -197], "900 K": [-826, -628, -430, -234]}, "seebeck_coefficient_by_axis_microvolt_per_K": {"a": {"300 K": [-755, -557, -360, -175], "600 K": [-818, -620, -421, -223], "900 K": [-837, -639, -440, -240]}, "c": {"300 K": [-748, -550, -354, -170], "600 K": [-814, -616, -418, -220], "900 K": [-835, -636, -438, -238]}}, "conductivity_over_relaxation_time_1e18_per_ohm_m_s": {"300 K": [0.0063, 0.063, 0.62, 5.7], "600 K": [0.0045, 0.045, 0.44, 4.2], "900 K": [0.0034, 0.034, 0.34, 3.3]}, "conductivity_over_relaxation_time_by_axis_1e18_per_ohm_m_s": {"a": {"300 K": [0.0043, 0.043, 0.42, 3.9], "600 K": [0.0031, 0.031, 0.31, 2.9], "900 K": [0.0024, 0.024, 0.24, 2.3]}, "c": {"300 K": [0.01, 0.1, 1.0, 9.1], "600 K": [0.0072, 0.072, 0.71, 6.7], "900 K": [0.0055, 0.055, 0.55, 5.2]}}, "fermi_level_above_the_conduction_band_bottom_eV": {"300 K": [-0.16, -0.1, -0.04, 0.03], "600 K": [-0.39, -0.27, -0.15, -0.02], "900 K": [-0.62, -0.45, -0.27, -0.08]}, "conductivity_mass_in_electron_masses": {"300 K": [4.5, 4.5, 4.5, 5.0], "600 K": [6.3, 6.3, 6.4, 6.7], "900 K": [8.2, 8.2, 8.2, 8.7]}, "seebeck_mass_in_electron_masses": {"300 K": [7.4, 7.4, 7.4, 7.5], "600 K": [6.1, 6.1, 6.1, 5.8], "900 K": [4.7, 4.7, 4.7, 4.4]}, "highest_power_factor_over_relaxation_time_1e10_W_per_m_K2_s": {"300 K": 17, "600 K": 20, "900 K": 19}, "doping_at_that_power_factor_per_cm3": {"300 K": 1e+21, "600 K": 1e+21, "900 K": 1e+21}, "seebeck_coefficient_at_that_power_factor_microvolt_per_K": {"300 K": -172, "600 K": -221, "900 K": -239}, "gap_of_these_bands_eV": 4.79}, "structure": {"cell": {"a": 7.581, "c": 7.284}, "sites": [["K", "3a", 0, 0, 0], ["Br", "3b", 0, 0, 0.5], ["F", "18h", 0.1149, 0.8851, 0.6538]], "relaxed_in": "r²SCAN", "starting_structure": "a calculated one from the Materials Cloud three-dimensional crystals database, as copied in the data set Massive Atomic Diversity"}, "ground_state": {"method": "r²SCAN", "program": "dft", "energy_above_hull_meV_per_atom": 0, "magnetic_order": "none"}, "notes_on_the_results": {"notes": ["The bands are r²SCAN's, corrected by a fit to HSE06's own levels at 59 k-points. Near the edges the fit misses a point that is left out of it by about 1 meV, on average.", "The bands have a gap of 4.79 eV, against a gap of 3.89 eV in r²SCAN with spin–orbit coupling.", "Within 0.3 eV of their bottom, the conduction bands have minima at a point near k = (0.01, 0, 0.72) (2 valleys). Here k is in the reciprocal axes of the conventional cell. Valleys with a barrier of under 15 meV between them count as one.", "The highest power factor is sought among the dopings of 10¹⁷ to 10²¹ per cm³ that give the coefficient the carriers' own sign, and leave the Fermi level within 0.5 eV of the gap. At 300, 600 and 900 K it is still rising at one of those limits."]}, "run_times": {"this_property": ["r²SCAN+SOC single point with band energies, 2 runs (8 atoms, 100 k-points): 7 s (bands at 40 k-points) and 8 s (bands at 103 k-points) on 16 vCPUs (AMD EPYC).", "r²SCAN+SOC single point with band energies, 2 runs (8 atoms, 100 k-points): 7 s (bands at 1 k-point) and 9 s (bands at 12 k-points) on 4 vCPUs (AMD EPYC).", "Gaussian-process model of a hybrid's correction to the bands, 3 runs: 1 to 2 s each on 4 vCPUs (AMD EPYC), summing to 4 s.", "HSE06+SOC single point with band energies, 2 runs (8 atoms, 54 k-points, light settings): 62 s (bands at 20 k-points) and 65 s (bands at 27 k-points) on 16 vCPUs (AMD EPYC).", "BoltzTraP2, band interpolation and Boltzmann transport (8 atoms, 4 bands, 112 irreducible k-points): 3 s on 4 vCPUs (AMD EPYC).", "BoltzTraP2, band interpolation and search for valleys (8 atoms, 4 bands, 112 irreducible k-points): 2 s on 4 vCPUs (AMD EPYC).", "Together these used 40 vCPU-minutes."]}}